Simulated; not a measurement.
{"material": "amorphous Y₀.₈Si₀.₂O₁.₆ on monolayer WSe₂", "family": "amorphous insulators on monolayer channels", "design": {"channel": "WSe2", "host": "Y", "guest": "Si", "share": 0.2, "nitrogen": 0}, "what": "one periodic stack of amorphous Y₀.₈Si₀.₂O₁.₆ and monolayer WSe₂, with two interfaces", "formula": "W12Y36H8O76Se24Si9", "method": "A stack is periodic, with one perfect trigonal prismatic sheet of 12 formula units between the two faces of a film of the insulator. The film was melted and quenched alone by the learned potential PET-MAD, with every mass set to 25 u, and four hydrogens on each face, which extra anions balance (two H₂O in an oxide). Restraints kept it within 21 Å, the anions apart, and each hydrogen on an anion near its face. That potential, with D3's dispersion, laid the sheet on the film and set the stack's height. Then r²SCAN+rVV10 relaxed its atoms for up to about eight steps at Γ, and r²SCAN at one other k-point lined up the sheet and the film's middle by the potentials at their atoms. The insulator's edges are medians over 6 cells of the glass alone, which PET-MAD quenched and r²SCAN relaxed. They are from PBE0 with 1/ε∞ of exact exchange, in one snapshot of PET-MAD's zero-point and 300 K vibrations. The sheet is cut from the 2H crystal, as r²SCAN+rVV10 relaxes that. Its edges are the free sheet's in HSE06, each moved as spin–orbit coupling moves r²SCAN's. The code is our DFT code, but for the crystal, the spin–orbit shifts and the glass's ε∞, which are VASP's.", "check_against_measurements": {"summary": "This method failed its check, against 20 barriers for holes by photoemission on MoS₂ and WS₂ of one or more layers. A change of insulator was 1.31 eV off (root mean square), where 0.5 was allowed and predicting no change gives 1.28. The values were 1.0 eV off, and the worst, one each of TiO₂ and ZnO, 2.5 eV. Three changes of channel on silica were 0.95 eV off, against 0.57. Six conduction edges by internal photoemission were from 0.4 eV too low to 1.4 eV too high. These figures are from before hydrogen was tethered to the anions in the melt. The channel's gap, which the barrier for electrons subtracts, is unchecked, as are the density, the permittivity and the bonds.", "properties": {}}, "caveats": ["The barriers rest on the dipoles of the film's faces, which the potential and the assumed amount of hydrogen set, and the standard errors leave that out. The potential feels no long-range field, and nothing keeps a film unpolarised. So a stack's barriers are for the film's middle, between faces whose own can differ by 2 eV. An insulator that is grown on a sheet may meet it quite differently, and its screening of the sheet's gap isn't included.", "A stack has a gap if r²SCAN gives it over 0.3 eV at its one k-point. The others are averaged in, and the mean is unsound if they are the majority.", "By our own rule, a cell is partly crystallised if its cations' strongest Bragg peak is over half a perfect crystal's. Glassy ones have 0.15 to 0.4 of it, and some lie between.", "The hybrid's gaps of these glasses can miss those of real films by about 2 eV either way. Silica's is 9.9 eV against a measured 8.9 (Afanas'ev and Stesmans, 2000).", "The quick quench leaves defects in some films, such as molecules of water, or silicon with under four anions."], "this_stack": {"electron_barrier_ev": 2.473, "hole_barrier_ev": 2.035, "r2scan_gap_at_one_k_point_ev": 2.27}, "mean_of_all_stacks": {"electron_barrier_ev": 2.664, "hole_barrier_ev": 1.844, "percent_with_a_gap": 100.0}, "partly_crystallised": false, "strongest_bragg_peak_of_the_cations": 0.245, "closest_pair_across_without_hydrogen": {"atoms": "Se–O", "angstrom": 3.0}, "hydrogens_on_no_anion": 0, "oxygens_with_two_or_more_hydrogens": 0, "silicons_with_under_four_anions": 0, "quench_ps": 14.7, "structure_from_learned_potential": {"lattice_angstrom": [[11.424, 0.0, 0.0], [-5.712, 9.894, 0.0], [0.0, 0.0, 23.765]], "sites_fractional": [["W", 0.1548, 0.6556, 0.0753], ["Se", 0.8201, 0.3213, 0.0062], ["Se", 0.8232, 0.3239, 0.1464], ["W", 0.3225, 0.9873, 0.0772], ["Se", 0.9886, 0.6561, 0.0056], ["Se", 0.9889, 0.6553, 0.146], ["W", 0.156, 0.1549, 0.0768], ["Se", 0.8227, 0.8221, 0.006], ["Se", 0.8233, 0.8234, 0.1458], ["W", 0.3227, 0.4898, 0.0765], ["Se", 0.9906, 0.1556, 0.006], ["Se", 0.9871, 0.1576, 0.1443], ["W", 0.4884, 0.8216, 0.0757], ["Se", 0.1571, 0.4893, 0.0055], ["Se", 0.1536, 0.4892, 0.145], ["W", 0.4895, 0.322, 0.078], ["Se", 0.1569, 0.989, 0.0066], ["Se", 0.1559, 0.9871, 0.1464], ["W", 0.6563, 0.6563, 0.0764], ["Se", 0.3233, 0.3214, 0.0074], ["Se", 0.3214, 0.323, 0.147], ["W", 0.8217, 0.9887, 0.0754], ["Se", 0.4894, 0.6548, 0.006], ["Se", 0.4903, 0.6571, 0.1459], ["W", 0.6555, 0.1557, 0.0771], ["Se", 0.3225, 0.8228, 0.0057], ["Se", 0.321, 0.8188, 0.1461], ["W", 0.8224, 0.4895, 0.0762], ["Se", 0.4881, 0.1547, 0.0079], ["Se", 0.4894, 0.1541, 0.1479], ["W", 0.9893, 0.8219, 0.0762], ["Se", 0.6543, 0.4881, 0.0073], ["Se", 0.6573, 0.4908, 0.147], ["W", 0.9881, 0.3236, 0.0751], ["Se", 0.6551, 0.9895, 0.006], ["Se", 0.6548, 0.9882, 0.1452], ["O", 0.846, 0.3963, 0.4863], ["Y", 0.1245, 0.0451, 0.4092], ["O", 0.7739, 0.0212, 0.7581], ["O", 0.9686, 0.849, 0.3632], ["Si", 0.9574, 0.0835, 0.4997], ["Y", 0.1186, 0.4277, 0.7114], ["Y", 0.4446, 0.2432, 0.5075], ["O", 0.2213, 0.4933, 0.4535], ["O", 0.3754, 0.3332, 0.6698], ["O", 0.0132, 0.5064, 0.6638], ["Y", 0.6696, 0.8834, 0.5528], ["O", 0.4704, 0.0525, 0.6662], ["Y", 0.4254, 0.5899, 0.419], ["O", 0.042, 0.3148, 0.2802], ["O", 0.1058, 0.5587, 0.5449], ["O", 0.0836, 0.1653, 0.3523], ["Y", 0.4009, 0.9573, 0.58], ["O", 0.8308, 0.4717, 0.8849], ["O", 0.2273, 0.1117, 0.878], ["Y", 0.9683, 0.8058, 0.5493], ["O", 0.6273, 0.3246, 0.4395], ["Y", 0.1845, 0.0973, 0.6534], ["O", 0.514, 0.0716, 0.5039], ["Y", 0.8786, 0.0959, 0.3085], ["O", 0.0252, 0.8893, 0.6357], ["O", 0.6235, 0.6946, 0.7227], ["O", 0.8384, 0.5163, 0.3873], ["O", 0.507, 0.3053, 0.8973], ["O", 0.3247, 0.153, 0.2985], ["O", 0.7055, 0.4363, 0.7925], ["Si", 0.3792, 0.4406, 0.624], ["O", 0.527, 0.581, 0.6203], ["O", 0.3364, 0.1447, 0.4319], ["Y", 0.5267, 0.1125, 0.2893], ["Y", 0.8376, 0.3727, 0.3181], ["O", 0.2213, 0.0352, 0.7344], ["O", 0.8734, 0.2584, 0.3812], ["Y", 0.3958, 0.0029, 0.7539], ["O", 0.6522, 0.4585, 0.6864], ["O", 0.5949, 0.6899, 0.361], ["O", 0.6362, 0.5982, 0.837], ["O", 0.327, 0.5803, 0.755], ["O", 0.9569, 0.9473, 0.4759], ["O", 0.0322, 0.0476, 0.256], ["Si", 0.1756, 0.7128, 0.5247], ["Y", 0.2573, 0.6855, 0.2945], ["O", 0.0912, 0.7465, 0.4776], ["Y", 0.0985, 0.3626, 0.3875], ["O", 0.9715, 0.2905, 0.5783], ["O", 0.0329, 0.1646, 0.7942], ["Y", 0.4712, 0.3226, 0.3755], ["O", 0.3888, 0.2921, 0.8019], ["O", 0.739, 0.2814, 0.6443], ["O", 0.8336, 0.1928, 0.8432], ["Y", 0.0415, 0.6946, 0.3815], ["O", 0.1772, 0.8027, 0.5807], ["Y", 0.86, 0.6432, 0.8242], ["O", 0.8064, 0.0635, 0.4996], ["O", 0.5956, 0.7322, 0.4826], ["O", 0.3006, 0.523, 0.2586], ["Y", 0.5747, 0.8661, 0.3353], ["O", 0.326, 0.3998, 0.3573], ["Y", 0.6898, 0.8223, 0.7978], ["Y", 0.0655, 0.7251, 0.6665], ["Y", 0.606, 0.5645, 0.5292], ["O", 0.5555, 0.0471, 0.3797], ["O", 0.7653, 0.7697, 0.5738], ["O", 0.0841, 0.7891, 0.821], ["O", 0.4312, 0.8893, 0.2754], ["Y", 0.5399, 0.2729, 0.6397], ["O", 0.0688, 0.2114, 0.6619], ["Y", 0.3742, 0.9264, 0.4284], ["Y", 0.7128, 0.169, 0.4449], ["O", 0.2225, 0.7815, 0.7315], ["O", 0.2734, 0.7251, 0.8299], ["O", 0.4986, 0.7192, 0.8443], ["O", 0.7239, 0.9052, 0.265], ["O", 0.3437, 0.1226, 0.5868], ["O", 0.7364, 0.1695, 0.2782], ["O", 0.613, 0.3821, 0.5618], ["Y", 0.2291, 0.2828, 0.2827], ["O", 0.0719, 0.2164, 0.4684], ["O", 0.4416, 0.1017, 0.8393], ["O", 0.8921, 0.6604, 0.725], ["O", 0.3716, 0.7474, 0.3789], ["O", 0.6292, 0.1792, 0.7571], ["Y", 0.8815, 0.4298, 0.5795], ["Si", 0.8955, 0.1621, 0.7818], ["O", 0.0787, 0.5325, 0.3481], ["Y", 0.5364, 0.4652, 0.7599], ["Si", 0.9572, 0.1608, 0.612], ["O", 0.0133, 0.0902, 0.5649], ["O", 0.879, 0.8491, 0.8252], ["O", 0.2157, 0.9125, 0.3749], ["Y", 0.8232, 0.4247, 0.7208], ["O", 0.9077, 0.2762, 0.7373], ["O", 0.8038, 0.0467, 0.6248], ["O", 0.0363, 0.5479, 0.7785], ["Si", 0.7737, 0.4642, 0.4497], ["Y", 0.0887, 0.0034, 0.8097], ["O", 0.3344, 0.7931, 0.5077], ["O", 0.7694, 0.9673, 0.3809], ["O", 0.0995, 0.7375, 0.2836], ["Y", 0.6795, 0.0859, 0.6868], ["Y", 0.7583, 0.6711, 0.6593], ["O", 0.8896, 0.6221, 0.6005], ["Y", 0.6667, 0.266, 0.8419], ["Y", 0.4561, 0.7031, 0.6783], ["Si", 0.3924, 0.7116, 0.7989], ["O", 0.4813, 0.4413, 0.4578], ["Y", 0.1372, 0.9358, 0.291], ["Si", 0.3772, 0.1983, 0.8544], ["O", 0.4829, 0.8422, 0.7545], ["O", 0.3439, 0.3808, 0.5606], ["O", 0.784, 0.6031, 0.4767], ["Si", 0.1459, 0.7048, 0.7908], ["Y", 0.7743, 0.7912, 0.4089], ["O", 0.5233, 0.8657, 0.6167], ["O", 0.623, 0.3219, 0.3177], ["O", 0.2795, 0.5009, 0.6408], ["Y", 0.1685, 0.4055, 0.5324], ["H", 0.3933, 0.5656, 0.2463], ["H", 0.6918, 0.9205, 0.2299], ["H", 0.9841, 0.0065, 0.2217], ["H", 0.0627, 0.3784, 0.25], ["H", 0.5332, 0.3997, 0.8937], ["H", 0.5745, 0.6202, 0.8568], ["H", 0.9037, 0.2308, 0.8713], ["H", 0.8854, 0.4849, 0.9176]]}, "structure_after_r2scan": {"lattice_angstrom": [[11.424, 0.0, 0.0], [-5.712, 9.894, 0.0], [0.0, 0.0, 23.765]], "sites_fractional": [["W", 0.1355, 0.6363, 0.0691], ["Se", 0.7998, 0.3015, 0.9988], ["Se", 0.803, 0.3031, 0.1398], ["W", 0.3024, 0.9675, 0.0702], ["Se", 0.9687, 0.6369, 0.9994], ["Se", 0.9687, 0.6353, 0.14], ["W", 0.1357, 0.1354, 0.0698], ["Se", 0.8025, 0.8016, 0.9986], ["Se", 0.8024, 0.8037, 0.1401], ["W", 0.3019, 0.4691, 0.0698], ["Se", 0.9698, 0.1355, 0.9985], ["Se", 0.9661, 0.1365, 0.138], ["W", 0.4677, 0.8019, 0.0689], ["Se", 0.1364, 0.4699, 0.9985], ["Se", 0.1334, 0.4685, 0.139], ["W", 0.4689, 0.3028, 0.0707], ["Se", 0.1361, 0.9686, 0.9997], ["Se", 0.1361, 0.9678, 0.1401], ["W", 0.6366, 0.6367, 0.0698], ["Se", 0.3028, 0.3022, 0.9999], ["Se", 0.3009, 0.3027, 0.1408], ["W", 0.8013, 0.9682, 0.0685], ["Se", 0.4689, 0.6349, 0.999], ["Se", 0.4699, 0.637, 0.1392], ["W", 0.6355, 0.1358, 0.0698], ["Se", 0.3017, 0.8029, 0.9985], ["Se", 0.3017, 0.8, 0.1402], ["W", 0.8022, 0.4692, 0.0695], ["Se", 0.4676, 0.1354, 0.0004], ["Se", 0.4697, 0.1353, 0.1409], ["W", 0.9685, 0.8024, 0.0699], ["Se", 0.6354, 0.4695, 0.0003], ["Se", 0.6368, 0.4704, 0.1405], ["W", 0.9679, 0.3029, 0.0683], ["Se", 0.6344, 0.9691, 0.9985], ["Se", 0.6346, 0.9682, 0.1387], ["O", 0.8527, 0.4018, 0.4892], ["Y", 0.133, 0.0518, 0.4128], ["O", 0.7737, 0.0218, 0.7599], ["O", 0.9777, 0.8581, 0.3653], ["Si", 0.9639, 0.0903, 0.5019], ["Y", 0.1211, 0.4323, 0.7132], ["Y", 0.4537, 0.2506, 0.5094], ["O", 0.2298, 0.5015, 0.4556], ["O", 0.3806, 0.3385, 0.6713], ["O", 0.016, 0.5123, 0.6666], ["Y", 0.6752, 0.8906, 0.5554], ["O", 0.4727, 0.0566, 0.6691], ["Y", 0.4339, 0.5988, 0.4208], ["O", 0.0514, 0.3228, 0.2842], ["O", 0.1118, 0.5664, 0.5474], ["O", 0.0951, 0.1714, 0.3543], ["Y", 0.4073, 0.9642, 0.5823], ["O", 0.8377, 0.4693, 0.8854], ["O", 0.2294, 0.1142, 0.8784], ["Y", 0.971, 0.8093, 0.5516], ["O", 0.6353, 0.3329, 0.442], ["Y", 0.1885, 0.1005, 0.6554], ["O", 0.5234, 0.0786, 0.5063], ["Y", 0.8893, 0.1055, 0.3103], ["O", 0.0269, 0.8942, 0.638], ["O", 0.6263, 0.698, 0.7263], ["O", 0.8486, 0.5254, 0.3907], ["O", 0.5077, 0.3129, 0.8947], ["O", 0.3358, 0.1627, 0.3005], ["O", 0.7046, 0.4384, 0.7944], ["Si", 0.3834, 0.4461, 0.6259], ["O", 0.5314, 0.5869, 0.623], ["O", 0.3457, 0.1528, 0.4336], ["Y", 0.5351, 0.1202, 0.2935], ["Y", 0.8464, 0.3808, 0.3215], ["O", 0.2186, 0.0283, 0.7353], ["O", 0.8824, 0.2656, 0.3839], ["Y", 0.3971, 0.0032, 0.7558], ["O", 0.6566, 0.4637, 0.6889], ["O", 0.6036, 0.6987, 0.3625], ["O", 0.6312, 0.5918, 0.8414], ["O", 0.3309, 0.5804, 0.758], ["O", 0.9629, 0.9536, 0.4784], ["O", 0.0525, 0.068, 0.255], ["Si", 0.1815, 0.7208, 0.5273], ["Y", 0.2668, 0.6958, 0.296], ["O", 0.0969, 0.7547, 0.4802], ["Y", 0.1077, 0.37, 0.3894], ["O", 0.9786, 0.2985, 0.5814], ["O", 0.0323, 0.161, 0.7966], ["Y", 0.4795, 0.3321, 0.3779], ["O", 0.3886, 0.284, 0.7981], ["O", 0.7428, 0.2858, 0.6463], ["O", 0.8365, 0.1948, 0.8446], ["Y", 0.0515, 0.7034, 0.3832], ["O", 0.1832, 0.8097, 0.5837], ["Y", 0.8588, 0.6427, 0.8266], ["O", 0.8127, 0.0698, 0.5019], ["O", 0.6042, 0.7409, 0.4842], ["O", 0.298, 0.5273, 0.2556], ["Y", 0.5849, 0.8743, 0.3363], ["O", 0.335, 0.4116, 0.3587], ["Y", 0.6906, 0.8252, 0.8016], ["Y", 0.0688, 0.7327, 0.6699], ["Y", 0.6117, 0.5718, 0.5316], ["O", 0.5645, 0.054, 0.3817], ["O", 0.7692, 0.7756, 0.5767], ["O", 0.0838, 0.7866, 0.8242], ["O", 0.4417, 0.8974, 0.2761], ["Y", 0.5446, 0.2784, 0.6421], ["O", 0.0748, 0.2165, 0.6648], ["Y", 0.3832, 0.9346, 0.4307], ["Y", 0.7216, 0.1774, 0.4476], ["O", 0.2242, 0.7787, 0.735], ["O", 0.2712, 0.719, 0.8337], ["O", 0.4991, 0.7186, 0.8481], ["O", 0.7344, 0.9202, 0.2645], ["O", 0.3502, 0.128, 0.5881], ["O", 0.7457, 0.1783, 0.2808], ["O", 0.6193, 0.39, 0.5647], ["Y", 0.2389, 0.2918, 0.2844], ["O", 0.0781, 0.2228, 0.4702], ["O", 0.4427, 0.1006, 0.8414], ["O", 0.8952, 0.6643, 0.7283], ["O", 0.3798, 0.7567, 0.3802], ["O", 0.6331, 0.1842, 0.7586], ["Y", 0.8865, 0.4362, 0.5826], ["Si", 0.8971, 0.1625, 0.7834], ["O", 0.0868, 0.5407, 0.3489], ["Y", 0.5368, 0.4668, 0.7609], ["Si", 0.964, 0.168, 0.6146], ["O", 0.0201, 0.098, 0.5672], ["O", 0.878, 0.8475, 0.8278], ["O", 0.2248, 0.9212, 0.3773], ["Y", 0.8257, 0.4278, 0.7235], ["O", 0.9107, 0.2767, 0.7386], ["O", 0.8103, 0.054, 0.627], ["O", 0.0361, 0.5455, 0.7815], ["Si", 0.7821, 0.472, 0.4528], ["Y", 0.0878, 0.0009, 0.8111], ["O", 0.3403, 0.8002, 0.5098], ["O", 0.7792, 0.9748, 0.382], ["O", 0.1116, 0.7504, 0.2856], ["Y", 0.6828, 0.0894, 0.6885], ["Y", 0.7628, 0.6774, 0.6623], ["O", 0.894, 0.6282, 0.604], ["Y", 0.668, 0.2669, 0.8431], ["Y", 0.4596, 0.7074, 0.6813], ["Si", 0.3927, 0.7103, 0.8025], ["O", 0.49, 0.45, 0.4596], ["Y", 0.1454, 0.947, 0.2941], ["Si", 0.3784, 0.1986, 0.8536], ["O", 0.4831, 0.8425, 0.759], ["O", 0.3499, 0.3879, 0.5621], ["O", 0.7917, 0.6099, 0.4806], ["Si", 0.1459, 0.7023, 0.7941], ["Y", 0.7825, 0.799, 0.411], ["O", 0.5306, 0.8734, 0.6207], ["O", 0.6323, 0.3303, 0.3212], ["O", 0.2833, 0.5059, 0.6428], ["Y", 0.1746, 0.4135, 0.5344], ["H", 0.386, 0.5716, 0.238], ["H", 0.6991, 0.9431, 0.2321], ["H", 0.0115, 0.0392, 0.2185], ["H", 0.0816, 0.397, 0.2583], ["H", 0.5372, 0.4073, 0.8867], ["H", 0.5713, 0.6193, 0.8592], ["H", 0.9036, 0.2252, 0.874], ["H", 0.9187, 0.4787, 0.9022]]}, "definitions": "The barrier for holes is the channel's valence edge less the insulator's, and that for electrons is the insulator's conduction edge less the channel's. By our own rule, the glass's valence edge passes over one filled level for every 20 anions, which in oxides usually puts it 0.2 to 0.7 eV under the highest, and with nitrogen can put it further. Its conduction edge passes over up to as many empty levels that are spread over fewer than ten atoms.", "run_times": ["r²SCAN and HSE06 on the channel in our DFT code, 2 runs (3 to 12 atoms): 24 to 45 s each on 16 vCPUs (AMD EPYC, Intel Xeon).", "melt, quench and vibrations of the glass with PET-MAD, 6 runs (104 atoms): 2,905 to 3,006 s each on 4 vCPUs (AMD EPYC).", "r²SCAN relaxation of the glass in our DFT code, 6 runs (104 atoms): 149 to 583 s each on 16 vCPUs (AMD EPYC, Intel Xeon).", "levels of the glass in our DFT code, once with HSE06 and twice with dielectric-dependent PBE0, 6 runs (104 atoms): 224 to 432 s each on 16 vCPUs (AMD EPYC, Intel Xeon).", "melt and quench of the film with PET-MAD, 16 runs (129 atoms): 1,687 to 2,812 s each on 4 vCPUs (AMD EPYC).", "relaxation of the sheet on the film with PET-MAD and D3, 16 runs (165 atoms): 199 to 352 s each on 4 vCPUs (Intel Xeon).", "r²SCAN+rVV10 relaxation of the stack in our DFT code, 16 runs (165 atoms): 76 to 188 s each on 16 vCPUs (AMD EPYC)."]}